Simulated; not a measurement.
{"formula": "Ti9SnO20", "space_group": "C2/m", "property": "Mössbauer parameters", "of": {"nucleus": "119Sn"}, "method": {"name": "r²SCAN", "program": "dft", "known_error": "In our tests its isomer shifts missed 27 measured ones by 0.12 mm/s on average, and its splittings were typically a quarter off, and too large for tin(II)."}, "notes": ["The parameters are for atoms at rest. Velocities are for the γ ray of 23.87 keV. The splitting has the sign of eQVzz, for the excited level's tabulated quadrupole moment Q of −132 mb (Stone, IAEA, INDC(NDS)-0833, 2021).", "The isomer shift is against CaSnO₃ or SnO₂, from the density at the nucleus by a straight line that is fitted to the measured shifts of 27 sites. How well it ranks similar crystals hasn't been tested.", "Spin–orbit coupling is left out, which can move the gradients at and beside Sn. In our tests it moved some heavy elements' by next to nothing, and Bi's in Bi₂Se₃ by over half.", "The remaining notes are on the crystal's structure and ground state.", "The gap in r²SCAN is typically 20 to 30% too narrow, by our tests."], "values": {"sites": {"Sn": {"isomer_shift_mm_per_s": 0.04, "quadrupole_splitting_mm_per_s": 0.35, "Vzz_1e21_V_per_m2": -3.99, "asymmetry": 0.53, "Vzz_axis": "at 40° to its shortest bond (to O)"}}}, "structure": {"cell": {"a": 13.591, "b": 6.521, "c": 7.188, "beta": 94.26}, "sites": [["Ti", "2a", 0, 0, 0], ["Ti", "4i", 0.2007, 0, 0.189], ["Ti", "4i", 0.2067, 0, 0.6928], ["Ti", "4i", 0.4005, 0, 0.4037], ["Ti", "4i", 0.3999, 0, 0.906], ["Sn", "2c", 0, 0, 0.5], ["O", "4g", 0, 0.3058, 0], ["O", "4i", 0.0625, 0, 0.2503], ["O", "4i", 0.139, 0, 0.9441], ["O", "4i", 0.2603, 0, 0.4545], ["O", "4i", 0.3383, 0, 0.1401], ["O", "4i", 0.4611, 0, 0.6543], ["O", "8j", 0.1054, 0.201, 0.6063], ["O", "8j", 0.1989, 0.3051, 0.1995]], "relaxed_in": "r²SCAN", "starting_structure": "a calculated one from the Materials Project"}, "ground_state": {"method": "r²SCAN", "program": "dft", "energy_above_hull_meV_per_atom": 23, "magnetic_order": "none"}, "notes_on_the_results": {"notes": ["By Löwdin's projections, Sn's valence shell holds 0.79 s and 1.46 p electrons, of which the p orbital along the axis of Vzz holds 0.50 electrons, and the two across it 0.48 each on average. These counts move charge from anions to cations, so they compare only between sites with like neighbours, and to about 0.03 electron. In our tests an imbalance of under 0.2 electron followed the gradient poorly. In a few test crystals an s electron was worth about +3.6 mm/s of shift, and a p electron −0.4."]}, "run_times": {"this_property": ["r²SCAN single point with electric field gradients (30 atoms, 144 k-points): 13 s on 16 vCPUs (AMD EPYC).", "r²SCAN single point (30 atoms, 144 k-points): 19 s on 16 vCPUs (AMD EPYC).", "Together these used 8.5 vCPU-minutes."]}}